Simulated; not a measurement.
{"formula": "SrCa2Mg2", "space_group": "P2_1/m", "property": "relaxed structure and formation energy", "method": {"name": "r²SCAN", "program": "dft", "known_error": "On alloys and other crystals with few anions or none in our tests, it missed measured formation enthalpies by 0.05 eV per atom and volumes by 1.5% on average. Its competing phases and elements may have used any of our builds. Put on one zero, their energies agreed within 0.13 meV per atom in nine of ten, but about one magnetic run in fifty ended in another state."}, "notes": ["A learned potential took the relaxation's first steps, and DFT finished it. No distortion of lower symmetry was looked for, except any that an order of spins or orbitals brings, so the crystal may be unstable against one.", "The hull is built from a list of measured and predicted phases of these elements, in the same method. Most of those were relaxed by a learned potential and then loosely by DFT, which in a few left the potential's cell as it was.", "The states at the Fermi level are averaged over about 0.1 eV.", "A label such as Ca1 counts that element's sites, in the structure's order.", "The formation energy is relative to fcc Sr (ferromagnetic in r²SCAN, unlike the real metal; the moments lower that metal by about 8 meV per Sr atom), fcc Ca and hcp Mg."], "caution": "Some of these results are doubtful; see the notes after them.", "structure": {"cell": {"a": 4.036, "b": 5.912, "c": 15.221, "beta": 97.53}, "sites": [["Sr", "2e", 0.1457, 0.25, 0.29], ["Ca", "2e", 0.7694, 0.25, 0.5368], ["Ca", "2e", 0.9538, 0.25, 0.9077], ["Mg", "2e", 0.3622, 0.25, 0.7242], ["Mg", "2e", 0.5467, 0.25, 0.0929]], "relaxed_in": "r²SCAN", "before_relaxation": {"source": "a calculated one from the Alexandria database", "space_group": "P2_1/m", "cell": {"a": 3.947, "b": 5.949, "c": 15.3, "beta": 97.36}, "sites": [["Sr", "2e", 0.148, 0.25, 0.2925], ["Ca", "2e", 0.7683, 0.25, 0.5374], ["Ca", "2e", 0.9536, 0.25, 0.9089], ["Mg", "2e", 0.3601, 0.25, 0.725], ["Mg", "2e", 0.5498, 0.25, 0.095]]}}, "values": {"formation_energy_eV_per_atom": -0.029, "energy_above_hull_meV_per_atom": 53, "cohesive_energy_eV_per_atom": 1.91, "band_gap_eV": 0.0, "states_at_fermi_level_per_eV_per_atom": 0.89, "unenhanced_sommerfeld_coefficient_mJ_per_K2_per_mol_of_atoms": 2.1, "density_g_per_cm3": 2.0, "volume_Å3_per_atom": 36.01, "magnetic_order": "ferromagnetic", "kind_of_order_is_decided_in_this_method": false, "net_moment_μB_per_formula_unit": 0.08, "dimensions_of_bonding": 3, "is_polar": false, "nearest_neighbours_Å": {"Ca–Mg": 3.42, "Sr–Mg": 3.58}, "neighbours": {"Sr": "6 Mg (2 at 3.58, 3 at 3.59 and 1 at 3.60 Å), 6 Ca at 3.95 to 4.24 Å and 2 Sr at 4.04 Å", "Ca1": "2 Mg at 3.47 Å, 6 Ca (2 at 3.74, 2 at 3.75 and 2 at 4.04 Å) and 4 Sr (2 at 3.95, 1 at 4.23 and 1 at 4.24 Å) [anticuboctahedron]", "Ca2": "8 Mg at 3.42 to 3.58 Å and 4 Ca (2 at 4.04 and 2 at 4.06 Å)", "Mg1": "4 Ca (1 at 3.42, 1 at 3.43 and 2 at 3.47 Å) and 4 Sr (2 at 3.58 and 2 at 3.59 Å)", "Mg2": "6 Ca (1 at 3.44, 1 at 3.45 and 4 at 3.58 Å) and 2 Sr at 3.59 and 3.60 Å"}, "lowest_mixture_of_other_formulas": [{"formula": "CaMg2", "space_group": "P6_3/mmc", "share_of_atoms": 0.6, "formation_energy_eV_per_atom": -0.131, "structure_is_from": "the Materials Project"}, {"formula": "Sr2Ca", "space_group": "P-3m1", "share_of_atoms": 0.3, "formation_energy_eV_per_atom": -0.01, "structure_is_from": "our own calculations"}, {"formula": "Ca", "share_of_atoms": 0.1}], "energy_above_that_mixture_meV_per_atom": 53}, "notes_on_the_results": {"notes": ["The crystal's structure is within 0.1 Å of space group Cmcm.", "Another structure of this formula, one from Alexandria in space group P2_1/m, lies 1 meV per atom above the crystal, which counts as a tie, and has nearly the same volume.", "The magnetic order is undecided, since the lowest states are too close to rank with confidence. DFT often gives a metal weak moments that the real one lacks, so this one's may not be real."]}, "run_times": {"relaxation_and_ground_state": ["The learned potential PET-MAD, first guess at the structure, which DFT may not use (10 atoms): 14 s on 4 vCPUs (Intel Xeon).", "r²SCAN single point, 2 runs (10 atoms): 7 s (100 k-points, light settings) and 31 s (30 k-points, spin-polarised) on 4 vCPUs (AMD EPYC).", "r²SCAN single point, 10 runs (spin-polarised, light settings): from 12 s (10 atoms, 100 k-points) to 45 s (20 atoms, 56 k-points) on 16 vCPUs (AMD EPYC), summing to 3.9 min.", "r²SCAN relaxation, 4 runs (10 atoms): from 13 s (112 k-points, 5 steps) to 44 s (112 k-points, spin-polarised, 6 steps) on 16 vCPUs (AMD EPYC), summing to 1.8 min.", "r²SCAN single point with band energies (10 atoms, 252 k-points, bands at 192 k-points, spin-polarised): 1.8 min on 16 vCPUs (AMD EPYC).", "Together these used 2.1 vCPU-hours."]}}